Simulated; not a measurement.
{"fragment": "Mo(PF3)5", "formula": "MoP5F15", "covered_by": "N*, 8 in the cell, or 4.6 a nm²", "face": "Mo(110)", "about": "Part of a network of reactions for the thermal atomic layer deposition of Mo on itself. The slab was cut from the crystal at rev-vdW-DF2's lattice (a = 3.149 Å), and is 6.7 Å thick, with its lowest 50% of atoms held. In rev-vdW-DF2's tests of this slab with Cl, CO and an adatom, a finer k-mesh than the energies' moved an energy of adsorption by up to 0.03 eV (1.5%), a wider cell (where the site was the same) by 0.02 eV (0.8%), and more held layers by 0.02 eV (0.9%), where the percentages are of those energies' mean size. ", "method": "Plane-wave PAW DFT in our DFT code. rev-vdW-DF2 made the structures and vibrations, from starts that learned potentials proposed, and r²SCAN+rVV10, optB88-vdW and RPBE are single points on those structures. optB88-vdW is close kin to rev-vdW-DF2, so their agreement shows little. RPBE has no dispersion, so it binds large fragments too weakly, to the slab and to each other. A star marks what is adsorbed. Energies are electronic, with no zero-point energy unless they say so. PET-MAD ran with D3 dispersion. The slab is Mo100, with its lowest 50 atoms held, in a cell of 1.75 nm² by 25 Å, with a dipole correction. Its k-mesh is 2×2 shifted for structures and 3×3 for energies, which are extrapolated from a Gaussian smearing of 0.2 eV. Each energy had a search for lower electronic states. rev-vdW-DF2's also tested for a magnet, and the other methods have spin only where it found one. In a bond or a structure the slab's atoms are marked (s) and the layer's (l), and z is from the slab's highest atom under the layer alone. Atoms count as bonded within 1.22 times the sum of their covalent radii plus 0.1 Å, and hollows of different stacking aren't told apart. Wavenumbers are with the slab held still, so by the reduced mass the stretch of a bond to one of its atoms is too low, by up to about half where that atom is much the lighter. The layer is held still too, so the stretch of a heavy atom's bond to one of its light atoms can be several times too low. The layer's copies are spectators, and whatever the equation names is added to them. Every structure has that same count, which stay whole on the slab but are arranged anew, and its energy is taken against the layer alone, as its own search arranged it, which needn't be the lowest way. What is added can squeeze the spectators into the rest of a small cell, which can cost more than on a wide face at this coverage. Only a metal atom that is added, bare or in a complex, may bond to spectators, and not if one of its ligands is their like. Any other bond to one counts as another species, and so as another step. Whether such a layer would form, or last at a process's temperature, isn't tested here.", "the_layer_alone_in_rev-vdW-DF2": {"copies_by_their_bonds": {"N to 3 Mo": 5, "N to 4 Mo": 3}}, "known_errors": ["Against 9 binding energies of H, O and small molecules on Ru, Rh and Ir, derived from measurements, the mean absolute error was 0.33 eV (29% of the mean size) in rev-vdW-DF2, 0.49 (43%) in r²SCAN+rVV10, 0.33 (29%) in optB88-vdW and 0.29 (25%) in RPBE. In rev-vdW-DF2, all of them were too strong. RPBE's error is mostly that of NH₃ and two alkanes, which it binds too weakly or not at all. In rev-vdW-DF2, 7 differences between them of over 0.2 eV (0.61 on average) were 25% off, and 100% had the right sign. So rev-vdW-DF2 missed our pass mark (0.2 eV and 25%, with differences under 50% off and 85% right in sign). Trends between faces are barely tested. No measured case had a halogen, a precursor or a large ligand, or was on Mo or a compound.", "In all 26 whole reactions that were checked against tabulated enthalpies (of metal halides, carbonyls and RuO₄), all four methods put the way from the gaseous precursor to the film too far uphill, by a mean 1.6 to 1.9 eV a molecule (47% to 57% of the mean size). Their spread doesn't show this error, and how it's shared among the steps is unknown.", "That check is of clean faces. Among spectators only two values were checked, water's binding among O on Ru and CO's barrier to burning among O on Rh (with 0.44 of a layer, against the measured 0.5), and the mean absolute error was 0.18 eV (20% of the mean size) in rev-vdW-DF2, 0.33 (37%) in r²SCAN+rVV10, 0.18 (21%) in optB88-vdW and 0.27 (30%) in RPBE. These are too few for a pass.", "A lower arrangement may exist. A fragment that is no step's reactant has seldom had such a start.", "Of 161 random states and tops on covered faces, a search twice as long from another seed found one lower by over 0.1 eV for 29 (18%), by 1.12 eV at most, and only a higher one for 25. It found one for 1 of the 2 that had none.", "In 14 random cases with no spin in the narrower cells, VASP's r²SCAN+rVV10 gave the saddles' heights over their two ends within 0.008 eV of this program's on average (1.0% of their mean size), and 0.04 eV at worst."], "search": "The learned potential PET-MAD relaxed 69 starts, and then 32 changes to the lowest. Some were set aside, as it broke up (34 starts); it bonded to a spectator (3 starts). Another learned potential relaxed the lowest again. DFT relaxed 4 of the proposed structures.", "reaction": "Mo(solid) + 15 HF(g) + 5 PH3(g) → Mo(PF3)5* + 15 H2(g)", "its_energy_eV": {"covered": {"rev-vdW-DF2": -11.08, "r²SCAN+rVV10": -12.9, "optB88-vdW": -11.91, "RPBE": -5.24, "range": "7.66 eV, 74% of their mean size (1.82 eV without RPBE)", "signs": "agree"}}, "in_rev-vdW-DF2": {"bonded": "Mo to 3 Mo; F to 1 Mo (×6); P to 2 Mo (×2)", "bonds_to_the_slab_Å": {"Mo1–Mo(s)": [2.69, 3.08, 3.12], "F2–Mo(s)": [2.29], "P3–Mo(s)": [2.35, 2.86], "F6–Mo(s)": [2.31], "P7–Mo(s)": [2.35, 2.82], "F10–Mo(s)": [2.35], "F13–Mo(s)": [2.41], "F14–Mo(s)": [2.38], "F16–Mo(s)": [2.38]}, "own_bonds_Å": {"Mo1–P3": 3.05, "F2–P3": 1.72, "P3–F4": 1.59, "P3–F5": 1.59, "Mo1–P7": 3.04, "F6–P7": 1.71, "P7–F8": 1.59, "P7–F9": 1.59, "Mo1–P11": 2.23, "F10–P11": 1.67, "P11–F12": 1.59, "P11–F13": 1.67, "Mo1–P15": 2.23, "F14–P15": 1.67, "P15–F16": 1.68, "P15–F17": 1.58, "Mo1–P19": 2.4, "F18–P19": 1.57, "P19–F20": 1.58, "P19–F21": 1.58}, "bader_charge_e": -1.72, "bader_charges_e": {"Mo1": 0.48, "F2": -0.78, "P3": 1.79, "F4": -0.8, "F5": -0.79, "F6": -0.78, "P7": 1.78, "F8": -0.79, "F9": -0.8, "F10": -0.8, "P11": 1.9, "F12": -0.78, "F13": -0.8, "F14": -0.8, "P15": 1.9, "F16": -0.8, "F17": -0.78, "F18": -0.79, "P19": 2.29, "F20": -0.78, "F21": -0.78}, "work_function_eV": {"the_layer_alone": 5.08, "with_it": 5.52}, "wavenumbers_cm-1": "21 33 40 52 63 68 79 83 86 92 104 111 113 123 125 130 135 142 146 159 180 189 190 192 194 200 208 218 221 231 269 291 316 320 326 328 334 350 351 355 361 371 385 472 474 484 490 494 502 516 556 569 584 614 751 768 781 786 792 801 832 836 858", "to_the_nearest_spectators_Å": ["F13–N(l) 3.03", "F2–N(l) 3.22", "F6–N(l) 3.23"], "structure_Å": "Mo1 0.00 0.00 2.38; F2 1.06 -4.60 2.07; P3 0.39 -3.01 2.10; F4 -0.80 -3.51 3.03; F5 1.43 -2.66 3.26; F6 4.67 0.41 2.09; P7 2.97 0.57 2.09; F8 2.90 -0.52 3.24; F9 3.06 1.86 3.02; F10 -2.92 -1.82 2.17; P11 -2.16 -0.44 2.74; F12 -2.86 -0.57 4.16; F13 -3.41 0.51 2.17; F14 0.78 3.34 2.19; P15 -0.27 2.17 2.78; F16 -1.57 3.02 2.15; F17 -0.42 2.89 4.18; F18 -0.83 0.57 5.68; P19 0.16 -0.24 4.76; F20 -0.05 -1.65 5.44; F21 1.50 0.15 5.49; Mo(s) 1.88 0.52 0.00; Mo(s) 0.07 -2.01 0.00; Mo(s) -0.84 0.48 -0.13; Mo(s) 0.97 -4.58 -0.22; Mo(s) 4.58 0.44 -0.23; Mo(s) -2.62 -2.08 -0.15; Mo(s) -3.56 0.51 -0.24; Mo(s) 1.09 3.01 -0.15; Mo(s) -1.62 3.00 -0.23; N(l) -5.29 1.70 0.12; N(l) 3.51 -6.37 0.95; N(l) 7.03 -1.50 1.01"}, "notes": ["On the clean face it relaxed to Mo(PF2)2(PF3)3* + 2 F*."], "doubts": ["Some of these results are doubtful; see the notes after them."], "notes_on_the_results": {"doubts": ["In rev-vdW-DF2 1 of 4 starts of Mo(PF3)5* didn't stay as they were. The lowest of those became Mo(PF3)4* + PF3*, 0.08 eV above the given state, which may be short-lived."]}, "run_times": ["a search for a fragment's layers with the learned potential PET-MAD (137 atoms): 4,764 s on 16 vCPUs (AMD EPYC).", "anneals by molecular dynamics, and relaxations with a learned potential, and not DFT (108 atoms): 106 s on one shared H100.", "relaxations with a learned potential, and not DFT, 2 runs (108 to 129 atoms): 1 to 5 s each on one shared H100.", "rev-vdW-DF2 relaxation of a slab in our DFT code, 9 runs (108 to 129 atoms): 110 to 1,170 s each on 16 vCPUs (AMD EPYC, Intel Xeon).", "rev-vdW-DF2 single point on a slab in our DFT code, with a search for lower electronic states, 3 runs (108 atoms): 133 to 845 s each on 16 vCPUs (Intel Xeon).", "a search for a fragment's poses with the learned potential PET-MAD (121 atoms): 1,623 s on 16 vCPUs (AMD EPYC).", "a search for a fragment's poses among spectators with the learned potential PET-MAD (129 atoms): 800 s on 16 vCPUs (AMD EPYC).", "r²SCAN+rVV10 single point on a slab in our DFT code, with a search for lower electronic states, 2 runs (108 to 129 atoms): 396 to 614 s each on 16 vCPUs (AMD EPYC, Intel Xeon).", "optB88-vdW single point on a slab in our DFT code, with a search for lower electronic states, 2 runs (108 to 129 atoms): 106 to 146 s each on 16 vCPUs (AMD EPYC).", "RPBE single point on a slab in our DFT code, with a search for lower electronic states, 2 runs (108 to 129 atoms): 70 to 142 s each on 16 vCPUs (AMD EPYC).", "a run of our DFT code that needed more memory (129 atoms): 516 s on 16 vCPUs (AMD EPYC).", "rev-vdW-DF2 single point on a slab in our DFT code, with a search for lower electronic states (129 atoms): 272 s on 32 vCPUs (AMD EPYC).", "rev-vdW-DF2 force constants of an adsorbate by finite differences in our DFT code, 4 runs (129 atoms): 1,224 to 2,272 s each on 16 vCPUs (AMD EPYC, Intel Xeon)."]}